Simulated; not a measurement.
{"material": "amorphous Y₀.₇La₀.₃O₁.₅ on 4H-SiC", "family": "amorphous insulators on GaN and silicon carbide", "design": {"channel": "4H-SiC", "host": "Y", "guest": "La", "share": 0.3, "nitrogen": 0}, "what": "band alignment of amorphous Y₀.₇La₀.₃O₁.₅ on 4H-SiC(0001)", "method": "The line-up is the mean of 4 stacks in r²SCAN, and the insulator's edges are the median of 4 vibrating cells in dielectric-dependent PBE0. All were quenched with the learned potential PET-MAD. The channel's edges are HSE06's, with spin–orbit coupling. The code is our DFT code, but for the channel's lattice and spin–orbit shift and the permittivity, which are VASP's. The interfaces are abrupt, with no interlayer. A stack has a gap if r²SCAN gives it over 0.3 eV at its one k-point. The others are averaged in, and the barriers are unsound if they are the majority. VASP is version 6.6.1, in our patched build r9 for the channel, and its unpatched build for the permittivity. Stacks and cells of the glass are tested by their structures, with limits of our own, and those that fail are left out of the means. A stack fails if no chain of bonds leads through its insulator, if it holds a molecule of N₂, or if it partly crystallised. A cell of the glass fails for either of the last two reasons, and also counts as partly crystallised if neighbouring cations' bond-order vectors q₆ overlap by over 0.5 on average. One with a bond between two anions is also run in r²SCAN on 2×2×2 k-points, and fails unless it has a gap of at least 0.5 eV there. Any that fail several tests are counted under only one. The method's own check against measurements was made without these tests. The optical permittivity is from r²SCAN in VASP.", "check_against_measurements": {"summary": "Barriers for holes were compared with 18 photoemission values from three groups, mostly of simple oxides on GaN. A change of insulator within one group's values was 0.63 eV off, against 1.03 eV for predicting no change, but among the metal oxides alone it was hardly better than predicting no change. Barriers for electrons failed the same check (1.6 eV off, no better than no change), and oxynitrides, the interface's own dipole and the other properties are unchecked.", "properties": {"barrier for holes": {"bar": "missed, with an error in a change of 0.63 eV, where 0.5 was allowed and predicting no change gives 1.03", "least_change_taken_as_resolved": "0.65 eV"}}, "failed": {"barrier for electrons": "an error in a change of 1.63 eV, against a bar of 0.50 and 1.60 for predicting no change"}}, "known_limit": "Against 12 measured cases on GaN and SiC, ten of this method's conduction edges were within about 0.8 eV, as often high as low. MgO's was about 3 eV too low, and that of an oxide of Al and Ti 1.5 eV too high. So a change in the barrier for electrons between insulators was no better than predicting none.", "caveats": ["By our own rule, a cell is partly crystallised if its cations' strongest Bragg peak is over half a perfect crystal's. Glassy ones have 0.15 to 0.4 of it, and some lie between.", "The hybrid's gaps of these glasses can miss those of real films by about 2 eV either way. Silica's is 9.9 eV against a measured 8.9 (Afanas'ev and Stesmans, 2000), and MgO's barriers on GaN are 2.3 eV for holes and 0.1 for electrons, against a measured 1.2 and 2.8 (Supardan and colleagues, 2019)."], "percent_of_stacks_with_a_gap": null, "channel_gap_ev": 3.137, "values": {"electron_barrier_ev": null, "hole_barrier_ev": null, "insulator_gap_ev": 5.45, "density_g_cm3": 5.324, "optical_permittivity": 3.892}, "standard_errors_of_sampling": {"electron_barrier_ev": null, "hole_barrier_ev": null, "insulator_gap_ev": 0.143, "density_g_cm3": 0.068, "optical_permittivity": 0.062}, "tests_of_the_structures": {"stacks": {"calculated": 10, "passed": 4, "partly_crystallised": 6}, "cells_of_the_glass": {"calculated": 6, "passed": 4, "partly_crystallised": 2}}, "definitions": "The barrier for holes is the channel's valence edge less the insulator's, and that for electrons is the insulator's conduction edge less the channel's. By our own rule, the glass's valence edge passes over one filled level for every 20 anions, which in oxides usually puts it 0.2 to 0.7 eV under the highest, and with nitrogen can put it further. Its conduction edge passes over up to as many empty levels that are spread over fewer than ten atoms.", "notes_on_the_results": {"why_null": "Values of percent_of_stacks_with_a_gap, electron_barrier_ev and hole_barrier_ev that aren't known to be sound are left out."}, "run_times": ["r²SCAN and HSE06 on the channel's crystal in our DFT code (8 atoms): 8 s on 16 vCPUs (Intel Xeon).", "melt, quench and vibrations of the glass with PET-MAD, 6 runs (100 atoms): 832 to 2,597 s each on 4 vCPUs (AMD EPYC, Intel Xeon).", "r²SCAN relaxation of the glass in our DFT code, 6 runs (100 atoms): 227 to 1,230 s each on 16 vCPUs (AMD EPYC, Intel Xeon).", "levels of the glass in our DFT code, once with HSE06 and twice with dielectric-dependent PBE0, 6 runs (100 atoms): 257 to 432 s each on 16 vCPUs (AMD EPYC, Intel Xeon).", "melt and quench of the insulator on the channel with PET-MAD, 10 runs (270 atoms): 1,008 to 3,319 s each on 16 vCPUs (AMD EPYC).", "r²SCAN relaxation of the stack in our DFT code, 10 runs (366 atoms): 170 to 353 s each on 16 vCPUs (AMD EPYC, Intel Xeon)."]}